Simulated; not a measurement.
{"material": "amorphous Ba₂In₂O₅ on 4H-SiC", "family": "amorphous insulators on GaN and silicon carbide", "design": {"channel": "4H-SiC", "host": "In", "guest": "Ba", "share": 0.5, "nitrogen": 0}, "what": "one periodic stack of amorphous Ba₂In₂O₅ and 4H-SiC(0001), with two interfaces", "formula": "Ba22In22C120H24O67Si120", "method": "Quenched from the melt with the learned potential PET-MAD, and partly relaxed in r²SCAN with the channel's inner planes held. The barriers use this stack's line-up, HSE06 edges for the channel, and dielectric-dependent PBE0 edges for the vibrating glass. The channel is two mirrored halves, whose backs are capped with hydrogen and face each other across a gap.", "check_against_measurements": {"summary": "Barriers for holes were compared with 18 photoemission values from three groups, mostly of simple oxides on GaN. A change of insulator within one group's values was 0.63 eV off, against 1.03 eV for predicting no change, but among the metal oxides alone it was hardly better than predicting no change. Barriers for electrons failed the same check (1.6 eV off, no better than no change), and oxynitrides, the interface's own dipole and the other properties are unchecked.", "properties": {"barrier for holes": {"bar": "missed, with an error in a change of 0.63 eV, where 0.5 was allowed and predicting no change gives 1.03", "least_change_taken_as_resolved": "0.65 eV"}}, "failed": {"barrier for electrons": "an error in a change of 1.63 eV, against a bar of 0.50 and 1.60 for predicting no change"}}, "caveats": ["The hybrid's gaps of these glasses can miss those of real films by about 2 eV either way. Silica's is 9.9 eV against a measured 8.9 (Afanas'ev and Stesmans, 2000), and MgO's barriers on GaN are 2.3 eV for holes and 0.1 for electrons, against a measured 1.2 and 2.8 (Supardan and colleagues, 2019)."], "caution": "Some of these results are doubtful; see the notes after them.", "quench_ps": 13.8, "barriers_ev": {"electrons": -1.804, "holes": 2.46}, "r2scan_gap_at_one_k_point_ev": 0.421, "largest_force_left_ev_angstrom": 0.208, "structure_from_learned_potential": {"lattice_angstrom": [[9.228, 5.328, 0.0], [-9.228, 5.328, 0.0], [0.0, 0.0, 49.505]], "sites_fractional": [["Si", 0.9976, 0.4956, 0.5553], ["Si", 0.1687, 0.8329, 0.554], ["Si", 0.9974, 0.9957, 0.554], ["Si", 0.1635, 0.3277, 0.5559], ["Si", 0.329, 0.668, 0.5555], ["Si", 0.3338, 0.1681, 0.5544], ["Si", 0.5027, 0.4973, 0.5541], ["Si", 0.665, 0.8304, 0.5543], ["Si", 0.5004, 0.9987, 0.5413], ["Si", 0.6635, 0.33, 0.5531], ["Si", 0.834, 0.6651, 0.5535], ["Si", 0.827, 0.1586, 0.5543], ["C", 0.164, 0.6644, 0.5411], ["C", 0.3337, 0.0014, 0.5401], ["C", 0.1654, 0.1634, 0.5416], ["C", 0.3322, 0.499, 0.5429], ["C", 0.4989, 0.83, 0.5403], ["C", 0.4981, 0.3306, 0.5403], ["C", 0.6666, 0.6656, 0.5408], ["C", 0.8314, 0.9955, 0.5409], ["C", 0.6672, 0.1669, 0.5392], ["C", 0.8316, 0.4969, 0.5412], ["C", 0.001, 0.832, 0.541], ["C", 0.9972, 0.328, 0.542], ["Si", 0.1652, 0.6652, 0.5033], ["Si", 0.3317, 0.0005, 0.5016], ["Si", 0.1663, 0.1667, 0.5033], ["Si", 0.3322, 0.4993, 0.5039], ["Si", 0.4997, 0.8307, 0.5017], ["Si", 0.4994, 0.3334, 0.5028], ["Si", 0.667, 0.6665, 0.503], ["Si", 0.8338, 0.9992, 0.503], ["Si", 0.6686, 0.1687, 0.5013], ["Si", 0.8333, 0.5, 0.5031], ["Si", 0.9996, 0.8326, 0.503], ["Si", 0.0002, 0.3325, 0.5037], ["C", 0.1667, 0.5, 0.4901], ["C", 0.3333, 0.8333, 0.4901], ["C", 0.1667, 1.0, 0.4901], ["C", 0.3333, 0.3333, 0.4901], ["C", 0.5, 0.6667, 0.4901], ["C", 0.5, 0.1667, 0.4901], ["C", 0.6667, 0.5, 0.4901], ["C", 0.8333, 0.8333, 0.4901], ["C", 0.6667, 1.0, 0.4901], ["C", 0.8333, 0.3333, 0.4901], ["C", 0.0, 0.6667, 0.4901], ["C", 0.0, 0.1667, 0.4901], ["Si", 0.1667, 0.5, 0.4518], ["Si", 0.3333, 0.8333, 0.4518], ["Si", 0.1667, 1.0, 0.4518], ["Si", 0.3333, 0.3333, 0.4518], ["Si", 0.5, 0.6667, 0.4518], ["Si", 0.5, 0.1667, 0.4518], ["Si", 0.6667, 0.5, 0.4518], ["Si", 0.8333, 0.8333, 0.4518], ["Si", 0.6667, 1.0, 0.4518], ["Si", 0.8333, 0.3333, 0.4518], ["Si", 0.0, 0.6667, 0.4518], ["Si", 0.0, 0.1667, 0.4518], ["C", 0.1667, 0.6667, 0.4391], ["C", 0.3333, 0.0, 0.4391], ["C", 0.1667, 0.1667, 0.4391], ["C", 0.3333, 0.5, 0.4391], ["C", 0.5, 0.8333, 0.4391], ["C", 0.5, 0.3333, 0.4391], ["C", 0.6667, 0.6667, 0.4391], ["C", 0.8333, 0.0, 0.4391], ["C", 0.6667, 0.1667, 0.4391], ["C", 0.8333, 0.5, 0.4391], ["C", 0.0, 0.8333, 0.4391], ["C", 0.0, 0.3333, 0.4391], ["Si", 0.1667, 0.6667, 0.401], ["Si", 0.3333, 0.0, 0.401], ["Si", 0.1667, 0.1667, 0.401], ["Si", 0.3333, 0.5, 0.401], ["Si", 0.5, 0.8333, 0.401], ["Si", 0.5, 0.3333, 0.401], ["Si", 0.6667, 0.6667, 0.401], ["Si", 0.8333, 0.0, 0.401], ["Si", 0.6667, 0.1667, 0.401], ["Si", 0.8333, 0.5, 0.401], ["Si", 0.0, 0.8333, 0.401], ["Si", 0.0, 0.3333, 0.401], ["C", 1.0, 0.5, 0.3884], ["C", 0.1667, 0.8333, 0.3884], ["C", 0.0, 0.0, 0.3884], ["C", 0.1667, 0.3333, 0.3884], ["C", 0.3333, 0.6667, 0.3884], ["C", 0.3333, 0.1667, 0.3884], ["C", 0.5, 0.5, 0.3884], ["C", 0.6667, 0.8333, 0.3884], ["C", 0.5, 1.0, 0.3884], ["C", 0.6667, 0.3333, 0.3884], ["C", 0.8333, 0.6667, 0.3884], ["C", 0.8333, 0.1667, 0.3884], ["Si", 1.0, 0.5, 0.3501], ["Si", 0.1667, 0.8333, 0.3501], ["Si", 0.0, 0.0, 0.3501], ["Si", 0.1667, 0.3333, 0.3501], ["Si", 0.3333, 0.6667, 0.3501], ["Si", 0.3333, 0.1667, 0.3501], ["Si", 0.5, 0.5, 0.3501], ["Si", 0.6667, 0.8333, 0.3501], ["Si", 0.5, 1.0, 0.3501], ["Si", 0.6667, 0.3333, 0.3501], ["Si", 0.8333, 0.6667, 0.3501], ["Si", 0.8333, 0.1667, 0.3501], ["C", 0.1667, 0.6667, 0.3374], ["C", 0.3333, 0.0, 0.3374], ["C", 0.1667, 0.1667, 0.3374], ["C", 0.3333, 0.5, 0.3374], ["C", 0.5, 0.8333, 0.3374], ["C", 0.5, 0.3333, 0.3374], ["C", 0.6667, 0.6667, 0.3374], ["C", 0.8333, 0.0, 0.3374], ["C", 0.6667, 0.1667, 0.3374], ["C", 0.8333, 0.5, 0.3374], ["C", 0.0, 0.8333, 0.3374], ["C", 0.0, 0.3333, 0.3374], ["H", 0.1667, 0.6667, 0.3158], ["H", 0.3333, 0.0, 0.3158], ["H", 0.1667, 0.1667, 0.3158], ["H", 0.3333, 0.5, 0.3158], ["H", 0.5, 0.8333, 0.3158], ["H", 0.5, 0.3333, 0.3158], ["H", 0.6667, 0.6667, 0.3158], ["H", 0.8333, 0.0, 0.3158], ["H", 0.6667, 0.1667, 0.3158], ["H", 0.8333, 0.5, 0.3158], ["H", 0.0, 0.8333, 0.3158], ["H", 0.0, 0.3333, 0.3158], ["Si", 0.001, 0.5071, 0.9982], ["Si", 0.1711, 0.8392, 0.9996], ["Si", 0.002, 0.0062, 0.9986], ["Si", 0.1683, 0.3369, 0.9986], ["Si", 0.333, 0.6723, 0.9995], ["Si", 0.3373, 0.1694, 0.9992], ["Si", 0.501, 0.5013, 0.9997], ["Si", 0.6616, 0.8321, 0.9983], ["Si", 0.5009, 0.0016, 0.0035], ["Si", 0.6684, 0.3389, 0.0019], ["Si", 0.8336, 0.6721, 0.9997], ["Si", 0.8328, 0.1691, 0.9981], ["C", 0.1666, 0.6703, 0.0126], ["C", 0.3343, 0.0037, 0.0136], ["C", 0.1695, 0.1708, 0.012], ["C", 0.3341, 0.5037, 0.0117], ["C", 0.4995, 0.8338, 0.0137], ["C", 0.5006, 0.3357, 0.0132], ["C", 0.6661, 0.6687, 0.0125], ["C", 0.8318, 0.002, 0.0112], ["C", 0.6699, 0.1714, 0.013], ["C", 0.835, 0.5055, 0.0128], ["C", 0.002, 0.8382, 0.0117], ["C", 0.9998, 0.3363, 0.011], ["Si", 0.1665, 0.6671, 0.0505], ["Si", 0.3327, 0.0004, 0.0512], ["Si", 0.1671, 0.1674, 0.0502], ["Si", 0.3333, 0.5006, 0.0502], ["Si", 0.4998, 0.8325, 0.0511], ["Si", 0.4997, 0.3337, 0.051], ["Si", 0.6665, 0.6671, 0.0505], ["Si", 0.833, 0.0004, 0.0499], ["Si", 0.6681, 0.1678, 0.0511], ["Si", 0.8341, 0.5014, 0.0507], ["Si", 0.0003, 0.8343, 0.0502], ["Si", 0.9999, 0.3336, 0.0499], ["C", 0.1667, 0.5, 0.0635], ["C", 0.3333, 0.8333, 0.0635], ["C", 0.1667, 1.0, 0.0635], ["C", 0.3333, 0.3333, 0.0635], ["C", 0.5, 0.6667, 0.0635], ["C", 0.5, 0.1667, 0.0635], ["C", 0.6667, 0.5, 0.0635], ["C", 0.8333, 0.8333, 0.0635], ["C", 0.6667, 1.0, 0.0635], ["C", 0.8333, 0.3333, 0.0635], ["C", 0.0, 0.6667, 0.0635], ["C", 0.0, 0.1667, 0.0635], ["Si", 0.1667, 0.5, 0.1017], ["Si", 0.3333, 0.8333, 0.1017], ["Si", 0.1667, 1.0, 0.1017], ["Si", 0.3333, 0.3333, 0.1017], ["Si", 0.5, 0.6667, 0.1017], ["Si", 0.5, 0.1667, 0.1017], ["Si", 0.6667, 0.5, 0.1017], ["Si", 0.8333, 0.8333, 0.1017], ["Si", 0.6667, 1.0, 0.1017], ["Si", 0.8333, 0.3333, 0.1017], ["Si", 0.0, 0.6667, 0.1017], ["Si", 0.0, 0.1667, 0.1017], ["C", 0.1667, 0.6667, 0.1145], ["C", 0.3333, 0.0, 0.1145], ["C", 0.1667, 0.1667, 0.1145], ["C", 0.3333, 0.5, 0.1145], ["C", 0.5, 0.8333, 0.1145], ["C", 0.5, 0.3333, 0.1145], ["C", 0.6667, 0.6667, 0.1145], ["C", 0.8333, 0.0, 0.1145], ["C", 0.6667, 0.1667, 0.1145], ["C", 0.8333, 0.5, 0.1145], ["C", 0.0, 0.8333, 0.1145], ["C", 0.0, 0.3333, 0.1145], ["Si", 0.1667, 0.6667, 0.1526], ["Si", 0.3333, 0.0, 0.1526], ["Si", 0.1667, 0.1667, 0.1526], ["Si", 0.3333, 0.5, 0.1526], ["Si", 0.5, 0.8333, 0.1526], ["Si", 0.5, 0.3333, 0.1526], ["Si", 0.6667, 0.6667, 0.1526], ["Si", 0.8333, 0.0, 0.1526], ["Si", 0.6667, 0.1667, 0.1526], ["Si", 0.8333, 0.5, 0.1526], ["Si", 0.0, 0.8333, 0.1526], ["Si", 0.0, 0.3333, 0.1526], ["C", 1.0, 0.5, 0.1652], ["C", 0.1667, 0.8333, 0.1652], ["C", 0.0, 0.0, 0.1652], ["C", 0.1667, 0.3333, 0.1652], ["C", 0.3333, 0.6667, 0.1652], ["C", 0.3333, 0.1667, 0.1652], ["C", 0.5, 0.5, 0.1652], ["C", 0.6667, 0.8333, 0.1652], ["C", 0.5, 1.0, 0.1652], ["C", 0.6667, 0.3333, 0.1652], ["C", 0.8333, 0.6667, 0.1652], ["C", 0.8333, 0.1667, 0.1652], ["Si", 1.0, 0.5, 0.2034], ["Si", 0.1667, 0.8333, 0.2034], ["Si", 0.0, 0.0, 0.2034], ["Si", 0.1667, 0.3333, 0.2034], ["Si", 0.3333, 0.6667, 0.2034], ["Si", 0.3333, 0.1667, 0.2034], ["Si", 0.5, 0.5, 0.2034], ["Si", 0.6667, 0.8333, 0.2034], ["Si", 0.5, 1.0, 0.2034], ["Si", 0.6667, 0.3333, 0.2034], ["Si", 0.8333, 0.6667, 0.2034], ["Si", 0.8333, 0.1667, 0.2034], ["C", 0.1667, 0.6667, 0.2162], ["C", 0.3333, 0.0, 0.2162], ["C", 0.1667, 0.1667, 0.2162], ["C", 0.3333, 0.5, 0.2162], ["C", 0.5, 0.8333, 0.2162], ["C", 0.5, 0.3333, 0.2162], ["C", 0.6667, 0.6667, 0.2162], ["C", 0.8333, 0.0, 0.2162], ["C", 0.6667, 0.1667, 0.2162], ["C", 0.8333, 0.5, 0.2162], ["C", 0.0, 0.8333, 0.2162], ["C", 0.0, 0.3333, 0.2162], ["H", 0.1667, 0.6667, 0.2378], ["H", 0.3333, 0.0, 0.2378], ["H", 0.1667, 0.1667, 0.2378], ["H", 0.3333, 0.5, 0.2378], ["H", 0.5, 0.8333, 0.2378], ["H", 0.5, 0.3333, 0.2378], ["H", 0.6667, 0.6667, 0.2378], ["H", 0.8333, 0.0, 0.2378], ["H", 0.6667, 0.1667, 0.2378], ["H", 0.8333, 0.5, 0.2378], ["H", 0.0, 0.8333, 0.2378], ["H", 0.0, 0.3333, 0.2378], ["O", 0.556, 0.2885, 0.7939], ["In", 0.7624, 0.5788, 0.8816], ["O", 0.7881, 0.1356, 0.5856], ["O", 0.0956, 0.9907, 0.9171], ["In", 0.2451, 0.653, 0.6887], ["O", 0.0628, 0.0776, 0.7811], ["O", 0.6692, 0.3429, 0.9682], ["O", 0.3368, 0.0202, 0.7507], ["O", 0.9799, 0.0932, 0.7184], ["O", 0.6745, 0.6381, 0.7922], ["O", 0.6661, 0.4466, 0.849], ["Ba", 0.4458, 0.0246, 0.8044], ["O", 0.5107, 0.0342, 0.9169], ["O", 0.5121, 0.9179, 0.8561], ["In", 0.6392, 0.1714, 0.9461], ["Ba", 0.5167, 0.7071, 0.8376], ["O", 0.8369, 0.6682, 0.5866], ["O", 0.2975, 0.3054, 0.749], ["O", 0.5173, 0.489, 0.5865], ["Ba", 0.928, 0.2809, 0.6231], ["O", 0.3904, 0.6258, 0.6674], ["O", 0.7544, 0.4275, 0.9123], ["O", 0.713, 0.6518, 0.6351], ["Ba", 0.7758, 0.9901, 0.7857], ["O", 0.846, 0.0125, 0.6401], ["O", 0.336, 0.161, 0.5874], ["Ba", 0.3707, 0.5362, 0.6195], ["Ba", 0.548, 0.3063, 0.7419], ["In", 0.1936, 0.1746, 0.9427], ["O", 0.1719, 0.3383, 0.9654], ["In", 0.1943, 0.6103, 0.8082], ["O", 0.1857, 0.5198, 0.7209], ["Ba", 0.4423, 0.6136, 0.7526], ["In", 0.5532, 0.4453, 0.8151], ["O", 0.7409, 0.378, 0.6418], ["Ba", 0.4041, 0.5767, 0.9298], ["In", 0.8145, 0.8701, 0.7241], ["O", 0.3479, 0.4226, 0.8176], ["In", 0.5902, 0.2317, 0.6699], ["Ba", 0.789, 0.5935, 0.6831], ["O", 0.3322, 0.6837, 0.9666], ["In", 0.8057, 0.6356, 0.7614], ["O", 0.8211, 0.1699, 0.9639], ["Ba", 0.014, 0.7197, 0.9301], ["In", 0.8327, 0.0512, 0.8542], ["O", 0.3483, 0.1703, 0.9663], ["In", 0.303, 0.8131, 0.8714], ["O", 0.7717, 0.8707, 0.8318], ["O", 0.2269, 0.3198, 0.9104], ["O", 0.6192, 0.8699, 0.731], ["Ba", 0.9195, 0.2961, 0.7308], ["O", 0.1613, 0.3127, 0.5889], ["O", 0.9906, 0.9894, 0.5874], ["O", 0.5316, 0.3635, 0.6884], ["In", 0.3577, 0.8644, 0.9435], ["Ba", 0.4805, 0.0138, 0.6026], ["Ba", 0.0058, 0.3649, 0.9301], ["O", 0.3642, 0.8685, 0.7031], ["O", 0.1523, 0.2443, 0.6474], ["Ba", 0.045, 0.6975, 0.6207], ["O", 0.6683, 0.1318, 0.763], ["O", 0.0068, 0.0185, 0.9658], ["O", 0.8532, 0.4865, 0.7467], ["In", 0.1128, 0.9836, 0.8774], ["O", 0.0539, 0.0927, 0.8504], ["O", 0.7704, 0.1535, 0.8256], ["Ba", 0.628, 0.1858, 0.874], ["O", 0.1952, 0.0668, 0.697], ["In", 0.1668, 0.1325, 0.613], ["O", 0.6739, 0.633, 0.7299], ["Ba", 0.6122, 0.8888, 0.6737], ["O", 0.9627, 0.7542, 0.873], ["O", 0.3934, 0.7548, 0.7906], ["O", 0.045, 0.6688, 0.7959], ["In", 0.2539, 0.942, 0.6746], ["Ba", 0.2985, 0.3588, 0.6926], ["In", 0.6802, 0.478, 0.6105], ["O", 0.8603, 0.1678, 0.8887], ["O", 0.8307, 0.6749, 0.9666], ["Ba", 0.1666, 0.3507, 0.8641], ["O", 0.6647, 0.1563, 0.7013], ["Ba", 0.8327, 0.3787, 0.8006], ["O", 0.9707, 0.8379, 0.746], ["In", 0.6722, 0.5071, 0.9437], ["O", 0.6653, 0.6411, 0.9111], ["O", 0.9989, 0.518, 0.9657], ["In", 0.202, 0.2927, 0.7875], ["In", 0.8069, 0.8462, 0.6133], ["O", 0.0956, 0.4118, 0.7866], ["O", 0.2598, 0.9644, 0.8527], ["O", 0.3396, 0.6943, 0.5874], ["In", 0.5246, 0.0042, 0.7323], ["O", 0.8308, 0.8452, 0.6836], ["O", 0.1038, 0.7125, 0.673], ["In", 0.0116, 0.0368, 0.6703], ["O", 0.653, 0.3094, 0.5855], ["O", 0.4478, 0.0336, 0.6514], ["Ba", 0.8108, 0.9352, 0.9295], ["O", 0.5062, 0.0038, 0.9707], ["In", 0.1533, 0.0684, 0.7413], ["Ba", 0.9947, 0.8526, 0.819], ["O", 0.5023, 0.4918, 0.9666], ["O", 0.1961, 0.8593, 0.5857], ["O", 0.1864, 0.8518, 0.9666], ["O", 0.2561, 0.7271, 0.9101], ["O", 0.2271, 0.6156, 0.8495], ["O", 0.6489, 0.825, 0.5868], ["Ba", 0.1487, 0.7302, 0.7473], ["O", 0.1186, 0.9618, 0.6415], ["O", 0.9957, 0.4931, 0.5877], ["O", 0.6457, 0.821, 0.966]]}, "structure_after_r2scan": {"lattice_angstrom": [[9.228, 5.328, 0.0], [-9.228, 5.328, 0.0], [0.0, 0.0, 49.505]], "sites_fractional": [["Si", 0.9975, 0.4951, 0.5553], ["Si", 0.1692, 0.8346, 0.5537], ["Si", 0.9974, 0.9959, 0.5536], ["Si", 0.164, 0.3278, 0.5558], ["Si", 0.3281, 0.6687, 0.5558], ["Si", 0.3354, 0.1687, 0.5539], ["Si", 0.5045, 0.4976, 0.5544], ["Si", 0.6639, 0.8296, 0.554], ["Si", 0.5004, 0.9984, 0.5422], ["Si", 0.6642, 0.3301, 0.5532], ["Si", 0.8356, 0.6659, 0.5535], ["Si", 0.8263, 0.1576, 0.5542], ["C", 0.1634, 0.6644, 0.5414], ["C", 0.3342, 0.0016, 0.5398], ["C", 0.1659, 0.1637, 0.5417], ["C", 0.3333, 0.4997, 0.5436], ["C", 0.4979, 0.8295, 0.5405], ["C", 0.4994, 0.3315, 0.5404], ["C", 0.6676, 0.6656, 0.5411], ["C", 0.831, 0.9952, 0.5409], ["C", 0.667, 0.1666, 0.5394], ["C", 0.8321, 0.4972, 0.5414], ["C", 0.0011, 0.8324, 0.5409], ["C", 0.9974, 0.3279, 0.5423], ["Si", 0.1652, 0.6652, 0.5034], ["Si", 0.3322, 0.0006, 0.5014], ["Si", 0.1665, 0.1667, 0.5032], ["Si", 0.3325, 0.4996, 0.5041], ["Si", 0.4995, 0.8309, 0.5017], ["Si", 0.4997, 0.3336, 0.5027], ["Si", 0.6674, 0.6665, 0.503], ["Si", 0.8336, 0.999, 0.503], ["Si", 0.6682, 0.1684, 0.5013], ["Si", 0.8332, 0.4999, 0.5032], ["Si", 0.9996, 0.8325, 0.5029], ["Si", 0.0001, 0.3323, 0.5037], ["C", 0.1667, 0.5, 0.4901], ["C", 0.3333, 0.8333, 0.4901], ["C", 0.1667, 1.0, 0.4901], ["C", 0.3333, 0.3333, 0.4901], ["C", 0.5, 0.6667, 0.4901], ["C", 0.5, 0.1667, 0.4901], ["C", 0.6667, 0.5, 0.4901], ["C", 0.8333, 0.8333, 0.4901], ["C", 0.6667, 1.0, 0.4901], ["C", 0.8333, 0.3333, 0.4901], ["C", 0.0, 0.6667, 0.4901], ["C", 0.0, 0.1667, 0.4901], ["Si", 0.1667, 0.5, 0.4518], ["Si", 0.3333, 0.8333, 0.4518], ["Si", 0.1667, 1.0, 0.4518], ["Si", 0.3333, 0.3333, 0.4518], ["Si", 0.5, 0.6667, 0.4518], ["Si", 0.5, 0.1667, 0.4518], ["Si", 0.6667, 0.5, 0.4518], ["Si", 0.8333, 0.8333, 0.4518], ["Si", 0.6667, 1.0, 0.4518], ["Si", 0.8333, 0.3333, 0.4518], ["Si", 0.0, 0.6667, 0.4518], ["Si", 0.0, 0.1667, 0.4518], ["C", 0.1667, 0.6667, 0.4391], ["C", 0.3333, 0.0, 0.4391], ["C", 0.1667, 0.1667, 0.4391], ["C", 0.3333, 0.5, 0.4391], ["C", 0.5, 0.8333, 0.4391], ["C", 0.5, 0.3333, 0.4391], ["C", 0.6667, 0.6667, 0.4391], ["C", 0.8333, 0.0, 0.4391], ["C", 0.6667, 0.1667, 0.4391], ["C", 0.8333, 0.5, 0.4391], ["C", 0.0, 0.8333, 0.4391], ["C", 0.0, 0.3333, 0.4391], ["Si", 0.1667, 0.6667, 0.401], ["Si", 0.3333, 0.0, 0.401], ["Si", 0.1667, 0.1667, 0.401], ["Si", 0.3333, 0.5, 0.401], ["Si", 0.5, 0.8333, 0.401], ["Si", 0.5, 0.3333, 0.401], ["Si", 0.6667, 0.6667, 0.401], ["Si", 0.8333, 0.0, 0.401], ["Si", 0.6667, 0.1667, 0.401], ["Si", 0.8333, 0.5, 0.401], ["Si", 0.0, 0.8333, 0.401], ["Si", 0.0, 0.3333, 0.401], ["C", 1.0, 0.5, 0.3884], ["C", 0.1667, 0.8333, 0.3884], ["C", 0.0, 0.0, 0.3884], ["C", 0.1667, 0.3333, 0.3884], ["C", 0.3333, 0.6667, 0.3884], ["C", 0.3333, 0.1667, 0.3884], ["C", 0.5, 0.5, 0.3884], ["C", 0.6667, 0.8333, 0.3884], ["C", 0.5, 1.0, 0.3884], ["C", 0.6667, 0.3333, 0.3884], ["C", 0.8333, 0.6667, 0.3884], ["C", 0.8333, 0.1667, 0.3884], ["Si", 1.0, 0.5, 0.3501], ["Si", 0.1667, 0.8333, 0.3501], ["Si", 0.0, 0.0, 0.3501], ["Si", 0.1667, 0.3333, 0.3501], ["Si", 0.3333, 0.6667, 0.3501], ["Si", 0.3333, 0.1667, 0.3501], ["Si", 0.5, 0.5, 0.3501], ["Si", 0.6667, 0.8333, 0.3501], ["Si", 0.5, 1.0, 0.3501], ["Si", 0.6667, 0.3333, 0.3501], ["Si", 0.8333, 0.6667, 0.3501], ["Si", 0.8333, 0.1667, 0.3501], ["C", 0.1667, 0.6667, 0.3374], ["C", 0.3333, 0.0, 0.3374], ["C", 0.1667, 0.1667, 0.3374], ["C", 0.3333, 0.5, 0.3374], ["C", 0.5, 0.8333, 0.3374], ["C", 0.5, 0.3333, 0.3374], ["C", 0.6667, 0.6667, 0.3374], ["C", 0.8333, 0.0, 0.3374], ["C", 0.6667, 0.1667, 0.3374], ["C", 0.8333, 0.5, 0.3374], ["C", 0.0, 0.8333, 0.3374], ["C", 0.0, 0.3333, 0.3374], ["H", 0.1667, 0.6667, 0.3158], ["H", 0.3333, 0.0, 0.3158], ["H", 0.1667, 0.1667, 0.3158], ["H", 0.3333, 0.5, 0.3158], ["H", 0.5, 0.8333, 0.3158], ["H", 0.5, 0.3333, 0.3158], ["H", 0.6667, 0.6667, 0.3158], ["H", 0.8333, 0.0, 0.3158], ["H", 0.6667, 0.1667, 0.3158], ["H", 0.8333, 0.5, 0.3158], ["H", 0.0, 0.8333, 0.3158], ["H", 0.0, 0.3333, 0.3158], ["Si", 0.0003, 0.5039, 0.9987], ["Si", 0.1698, 0.8368, 0.0001], ["Si", 0.0013, 0.0043, 0.9992], ["Si", 0.1684, 0.3348, 0.9989], ["Si", 0.3323, 0.6705, 0.9999], ["Si", 0.3374, 0.1677, 0.9998], ["Si", 0.5005, 0.4997, 0.0003], ["Si", 0.6609, 0.8305, 0.9988], ["Si", 0.4997, 0.9993, 0.0037], ["Si", 0.6675, 0.3361, 0.0022], ["Si", 0.833, 0.67, 0.9999], ["Si", 0.8315, 0.1662, 0.9988], ["C", 0.1657, 0.6681, 0.0127], ["C", 0.3335, 0.0016, 0.0137], ["C", 0.1692, 0.1689, 0.0121], ["C", 0.3336, 0.5023, 0.0118], ["C", 0.4989, 0.8323, 0.0138], ["C", 0.5005, 0.3342, 0.0134], ["C", 0.6661, 0.6673, 0.0126], ["C", 0.8314, 0.9998, 0.0115], ["C", 0.6687, 0.169, 0.0132], ["C", 0.8344, 0.5034, 0.0127], ["C", 0.0011, 0.8363, 0.0118], ["C", 0.9997, 0.3341, 0.0111], ["Si", 0.1663, 0.6667, 0.0506], ["Si", 0.3326, 0.0, 0.0513], ["Si", 0.1671, 0.167, 0.0504], ["Si", 0.3333, 0.5005, 0.0504], ["Si", 0.4996, 0.8322, 0.0512], ["Si", 0.4997, 0.3334, 0.0511], ["Si", 0.6665, 0.6668, 0.0506], ["Si", 0.8328, 0.9999, 0.0501], ["Si", 0.6678, 0.1673, 0.0513], ["Si", 0.8339, 0.5011, 0.0508], ["Si", 0.0001, 0.8338, 0.0504], ["Si", 0.9999, 0.3332, 0.05], ["C", 0.1667, 0.5, 0.0635], ["C", 0.3333, 0.8333, 0.0635], ["C", 0.1667, 1.0, 0.0635], ["C", 0.3333, 0.3333, 0.0635], ["C", 0.5, 0.6667, 0.0635], ["C", 0.5, 0.1667, 0.0635], ["C", 0.6667, 0.5, 0.0635], ["C", 0.8333, 0.8333, 0.0635], ["C", 0.6667, 1.0, 0.0635], ["C", 0.8333, 0.3333, 0.0635], ["C", 0.0, 0.6667, 0.0635], ["C", 0.0, 0.1667, 0.0635], ["Si", 0.1667, 0.5, 0.1017], ["Si", 0.3333, 0.8333, 0.1017], ["Si", 0.1667, 1.0, 0.1017], ["Si", 0.3333, 0.3333, 0.1017], ["Si", 0.5, 0.6667, 0.1017], ["Si", 0.5, 0.1667, 0.1017], ["Si", 0.6667, 0.5, 0.1017], ["Si", 0.8333, 0.8333, 0.1017], ["Si", 0.6667, 1.0, 0.1017], ["Si", 0.8333, 0.3333, 0.1017], ["Si", 0.0, 0.6667, 0.1017], ["Si", 0.0, 0.1667, 0.1017], ["C", 0.1667, 0.6667, 0.1145], ["C", 0.3333, 0.0, 0.1145], ["C", 0.1667, 0.1667, 0.1145], ["C", 0.3333, 0.5, 0.1145], ["C", 0.5, 0.8333, 0.1145], ["C", 0.5, 0.3333, 0.1145], ["C", 0.6667, 0.6667, 0.1145], ["C", 0.8333, 0.0, 0.1145], ["C", 0.6667, 0.1667, 0.1145], ["C", 0.8333, 0.5, 0.1145], ["C", 0.0, 0.8333, 0.1145], ["C", 0.0, 0.3333, 0.1145], ["Si", 0.1667, 0.6667, 0.1526], ["Si", 0.3333, 0.0, 0.1526], ["Si", 0.1667, 0.1667, 0.1526], ["Si", 0.3333, 0.5, 0.1526], ["Si", 0.5, 0.8333, 0.1526], ["Si", 0.5, 0.3333, 0.1526], ["Si", 0.6667, 0.6667, 0.1526], ["Si", 0.8333, 0.0, 0.1526], ["Si", 0.6667, 0.1667, 0.1526], ["Si", 0.8333, 0.5, 0.1526], ["Si", 0.0, 0.8333, 0.1526], ["Si", 0.0, 0.3333, 0.1526], ["C", 1.0, 0.5, 0.1652], ["C", 0.1667, 0.8333, 0.1652], ["C", 0.0, 0.0, 0.1652], ["C", 0.1667, 0.3333, 0.1652], ["C", 0.3333, 0.6667, 0.1652], ["C", 0.3333, 0.1667, 0.1652], ["C", 0.5, 0.5, 0.1652], ["C", 0.6667, 0.8333, 0.1652], ["C", 0.5, 1.0, 0.1652], ["C", 0.6667, 0.3333, 0.1652], ["C", 0.8333, 0.6667, 0.1652], ["C", 0.8333, 0.1667, 0.1652], ["Si", 1.0, 0.5, 0.2034], ["Si", 0.1667, 0.8333, 0.2034], ["Si", 0.0, 0.0, 0.2034], ["Si", 0.1667, 0.3333, 0.2034], ["Si", 0.3333, 0.6667, 0.2034], ["Si", 0.3333, 0.1667, 0.2034], ["Si", 0.5, 0.5, 0.2034], ["Si", 0.6667, 0.8333, 0.2034], ["Si", 0.5, 1.0, 0.2034], ["Si", 0.6667, 0.3333, 0.2034], ["Si", 0.8333, 0.6667, 0.2034], ["Si", 0.8333, 0.1667, 0.2034], ["C", 0.1667, 0.6667, 0.2162], ["C", 0.3333, 0.0, 0.2162], ["C", 0.1667, 0.1667, 0.2162], ["C", 0.3333, 0.5, 0.2162], ["C", 0.5, 0.8333, 0.2162], ["C", 0.5, 0.3333, 0.2162], ["C", 0.6667, 0.6667, 0.2162], ["C", 0.8333, 0.0, 0.2162], ["C", 0.6667, 0.1667, 0.2162], ["C", 0.8333, 0.5, 0.2162], ["C", 0.0, 0.8333, 0.2162], ["C", 0.0, 0.3333, 0.2162], ["H", 0.1667, 0.6667, 0.2378], ["H", 0.3333, 0.0, 0.2378], ["H", 0.1667, 0.1667, 0.2378], ["H", 0.3333, 0.5, 0.2378], ["H", 0.5, 0.8333, 0.2378], ["H", 0.5, 0.3333, 0.2378], ["H", 0.6667, 0.6667, 0.2378], ["H", 0.8333, 0.0, 0.2378], ["H", 0.6667, 0.1667, 0.2378], ["H", 0.8333, 0.5, 0.2378], ["H", 0.0, 0.8333, 0.2378], ["H", 0.0, 0.3333, 0.2378], ["O", 0.5378, 0.2635, 0.7961], ["In", 0.7574, 0.5649, 0.8831], ["O", 0.7864, 0.1323, 0.5857], ["O", 0.1085, 0.9778, 0.9186], ["In", 0.2527, 0.6524, 0.688], ["O", 0.1211, 0.0658, 0.7873], ["O", 0.669, 0.3375, 0.9684], ["O", 0.3485, 0.0147, 0.7497], ["O", 0.9745, 0.0863, 0.7361], ["O", 0.6797, 0.6093, 0.7926], ["O", 0.6749, 0.435, 0.8497], ["Ba", 0.4241, 0.0024, 0.8046], ["O", 0.5046, 0.032, 0.9171], ["O", 0.5109, 0.9104, 0.8538], ["In", 0.6388, 0.1647, 0.9465], ["Ba", 0.5158, 0.7068, 0.8315], ["O", 0.8434, 0.6709, 0.5871], ["O", 0.3085, 0.3044, 0.7496], ["O", 0.5229, 0.4906, 0.587], ["Ba", 0.9307, 0.2786, 0.6217], ["O", 0.3956, 0.6199, 0.667], ["O", 0.7544, 0.4185, 0.913], ["O", 0.7159, 0.6509, 0.6359], ["Ba", 0.8454, 0.0497, 0.7877], ["O", 0.8469, 0.0022, 0.6388], ["O", 0.343, 0.1657, 0.5871], ["Ba", 0.3712, 0.535, 0.6182], ["Ba", 0.5565, 0.3009, 0.7437], ["In", 0.1935, 0.1653, 0.9435], ["O", 0.1735, 0.3339, 0.9656], ["In", 0.1754, 0.5802, 0.8077], ["O", 0.1968, 0.5181, 0.7204], ["Ba", 0.453, 0.6082, 0.7515], ["In", 0.5543, 0.4293, 0.8173], ["O", 0.7503, 0.3828, 0.6428], ["Ba", 0.3965, 0.5663, 0.9309], ["In", 0.8233, 0.8704, 0.7273], ["O", 0.3558, 0.4177, 0.8198], ["In", 0.6014, 0.2319, 0.6702], ["Ba", 0.7962, 0.5993, 0.6834], ["O", 0.3299, 0.6806, 0.9668], ["In", 0.8236, 0.63, 0.7625], ["O", 0.819, 0.1642, 0.9646], ["Ba", 0.0141, 0.7026, 0.9312], ["In", 0.8252, 0.0332, 0.8559], ["O", 0.3513, 0.1687, 0.9668], ["In", 0.3072, 0.8019, 0.8711], ["O", 0.7724, 0.874, 0.8278], ["O", 0.2209, 0.3055, 0.9104], ["O", 0.6171, 0.8569, 0.7289], ["Ba", 0.9257, 0.2965, 0.7287], ["O", 0.1613, 0.3118, 0.5891], ["O", 0.9909, 0.9901, 0.5872], ["O", 0.5401, 0.3571, 0.6907], ["In", 0.3545, 0.8615, 0.944], ["Ba", 0.4823, 0.0214, 0.6026], ["Ba", 0.0008, 0.3482, 0.9318], ["O", 0.3693, 0.867, 0.7028], ["O", 0.1545, 0.2383, 0.647], ["Ba", 0.064, 0.6964, 0.6197], ["O", 0.6766, 0.1289, 0.7627], ["O", 0.0058, 0.0171, 0.9662], ["O", 0.8542, 0.4728, 0.7462], ["In", 0.1125, 0.9702, 0.8789], ["O", 0.0447, 0.0742, 0.8528], ["O", 0.793, 0.1681, 0.8299], ["Ba", 0.6289, 0.1765, 0.875], ["O", 0.1812, 0.0588, 0.698], ["In", 0.1707, 0.1314, 0.6111], ["O", 0.6917, 0.636, 0.7314], ["Ba", 0.6191, 0.8844, 0.6728], ["O", 0.9501, 0.7452, 0.8737], ["O", 0.3633, 0.7266, 0.7875], ["O", 0.0292, 0.6428, 0.7949], ["In", 0.2578, 0.9435, 0.6757], ["Ba", 0.3058, 0.3525, 0.6923], ["In", 0.6883, 0.4805, 0.6104], ["O", 0.8424, 0.1334, 0.892], ["O", 0.8303, 0.6724, 0.9664], ["Ba", 0.1588, 0.3359, 0.8647], ["O", 0.6767, 0.1496, 0.7003], ["Ba", 0.8166, 0.362, 0.8015], ["O", 0.9848, 0.8303, 0.7477], ["In", 0.6685, 0.4996, 0.9448], ["O", 0.6567, 0.6263, 0.9114], ["O", 0.9979, 0.5105, 0.966], ["In", 0.2227, 0.2855, 0.7889], ["In", 0.8064, 0.8375, 0.6111], ["O", 0.0803, 0.3684, 0.7907], ["O", 0.2517, 0.9446, 0.8529], ["O", 0.333, 0.6945, 0.588], ["In", 0.537, 0.9997, 0.7318], ["O", 0.8467, 0.862, 0.6865], ["O", 0.1083, 0.7117, 0.6734], ["In", 0.0165, 0.0275, 0.666], ["O", 0.6561, 0.3098, 0.5859], ["O", 0.4511, 0.0369, 0.6522], ["Ba", 0.8116, 0.918, 0.9308], ["O", 0.5047, 0.0, 0.9709], ["In", 0.1639, 0.0597, 0.7442], ["Ba", 0.9879, 0.8304, 0.8216], ["O", 0.5005, 0.4892, 0.9671], ["O", 0.1972, 0.8664, 0.5854], ["O", 0.1823, 0.847, 0.9669], ["O", 0.2604, 0.7219, 0.9098], ["O", 0.2257, 0.6051, 0.8482], ["O", 0.6437, 0.8198, 0.5867], ["Ba", 0.1629, 0.7259, 0.7476], ["O", 0.1325, 0.9613, 0.6406], ["O", 0.9941, 0.4898, 0.5878], ["O", 0.6438, 0.8188, 0.9664]]}, "definitions": "The barrier for holes is the channel's valence edge less the insulator's, and that for electrons is the insulator's conduction edge less the channel's. By our own rule, the glass's valence edge passes over one filled level for every 20 anions, which in oxides usually puts it 0.2 to 0.7 eV under the highest, and with nitrogen can put it further. Its conduction edge passes over up to as many empty levels that are spread over fewer than ten atoms.", "notes_on_the_results": {"known_limit": "Against 12 measured cases on GaN and SiC, ten of this method's conduction edges were within about 0.8 eV, as often high as low. MgO's was about 3 eV too low, and that of an oxide of Al and Ti 1.5 eV too high. So a change in the barrier for electrons between insulators was no better than predicting none. "}, "run_times": ["r²SCAN and HSE06 on the channel's crystal (8 atoms): 8 s on 16 vCPUs (Intel Xeon).", "melt, quench and vibrations of the glass with PET-MAD, 6 runs (99 atoms): 1,519 to 2,910 s each on 4 vCPUs (AMD EPYC).", "r²SCAN relaxation of the glass in the DFT code, 6 runs (99 atoms): 321 to 1,071 s each on 16 vCPUs (AMD EPYC, Intel Xeon).", "levels of the glass in the DFT code, once with HSE06 and twice with dielectric-dependent PBE0, 6 runs (99 atoms): 305 to 490 s each on 16 vCPUs (AMD EPYC).", "melt and quench of the insulator on the channel with PET-MAD, 10 runs (279 atoms): 739 to 1,458 s each on 16 vCPUs (AMD EPYC, Intel Xeon).", "r²SCAN relaxation of the stack in the DFT code, 10 runs (375 atoms): 306 to 617 s each on 16 vCPUs (AMD EPYC, Intel Xeon)."]}